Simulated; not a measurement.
{"property": "adsorption energy", "adsorbate": "BF3", "adsorbate_name": "boron trifluoride", "adsorbate_formula": "BF3", "surface": "θ-TaN(0001), with a full layer of NH in the places of the next N", "series": ["Adsorption of the compounds MF3 on θ-TaN(0001), with a full layer of NH in the places of the next N, changing the central atom M", "Adsorption of BF3 on NHx-ended nitrides, changing the nitride"], "definition": "The energy of the slab with one adsorbate, less those of the relaxed clean slab and the free adsorbate, so that a negative one means binding. It has no zero-point, thermal or spin–orbit term.", "method": "Plane-wave PAW DFT, with a dipole correction and Gaussian smearing of 0.2 eV, extrapolated to none. r²SCAN+rVV10 relaxed the slabs at a cutoff of 570 eV with a shifted 2×2 mesh, and their energies are single points with a shifted 3×3 mesh. rev-vdW-DF2 and vdW-DF2 each relaxed the lowest structure and its references again, with no search of its own (so a looser form may be lower in it) and with the slab scaled to its own lattice, at 510 eV (570 for vdW-DF2). The free adsorbate is in a box, at Γ with 0.01 eV of smearing. The DFT code's cutoffs are the middle of a smooth edge, and its single points have its search for lower electronic states. The slab's runs have no spin.", "slab": "The slab was cut from the bulk crystal, with 7 atomic layers, and Ta outermost on both sides. The lowest 3 are held at the bulk's places. Its cell has 48 Ta, 48 N and 12 H, and one adsorbate on one side, which is 1.12 per nm².", "search": "The learned potential PET-MAD with D3 and another learned potential proposed poses from 208 starts and 48 further moves. DFT took a few steps in 7 trials, and went on to relax 2. The search was for the whole molecule, and didn't look for its reactions, whose products may lie much lower. Starts were put in contact, so a barrier may lie between the gas and a structure here.", "known_errors": "This sort of face wasn't checked against measurements. On others r²SCAN+rVV10 mostly bound small adsorbates too strongly, with mean errors of 23% for atoms, radicals and CO on bare metals, 31% for other molecules there and 41% on bare conducting compounds. Against the RPA on its own structures, on Cu, Ru, Mo and TiN, r²SCAN+rVV10 bound molecules more strongly by 0.42 eV on average (44%, in 38 cases), and atoms and radicals by 0.45 eV (12%, in 17). rev-vdW-DF2 did so by 21% and 13%. In 70 random cases, two searches that were at least as thorough as this one differed by over 0.05 eV in five (by up to 1.2 eV, or about 50%), and in a sixth only one of them found a minimum with the molecule whole. So a lower structure is missed in a few per cent or more. In 25 cases, 1.3 to 2 times the area moved the energy by 0.02 eV on average (1%), and 0.19 at most. On ten metallic faces two more held layers moved CO's and O's energies by 0.06 eV on average (2%), and by 0.13 at most.", "notes": ["θ-TaN has the structure of WC, and isn't the usual hexagonal phase, ε. Barrier films are mostly cubic or amorphous. The full, ordered layer is an idealised ending."], "adsorption_energy_eV": {"r²SCAN+rVV10": -0.94, "rev-vdW-DF2": -0.74, "vdW-DF2": -0.39}, "agreement": "The 3 functionals agree on the sign. They span 0.55 eV, or 59% of r²SCAN+rVV10's value.", "in_r²SCAN+rVV10": {"geometry": {"about": "A bond here is a distance within 0.4 Å of the sum of two covalent radii, or 0.3 Å with H.", "binding": "Its B is bonded to 1 N of the surface. It accepts 6 hydrogen bonds. Within the slab 1 N–H bond opened and 1 Ta–H and 1 N–H bonds formed.", "bonds_to_the_surface": {"adsorbate B (which had bonds to 3 F) to surface N (which had bonds to 1 H and 3 Ta)": {"ang": [1.54], "bond_index_ICOBI": [0.85]}}, "hydrogen_bonds_ang": [{"surface N–H···F": 1.66}, {"surface N–H···F": 2.06}, {"surface N–H···F": 2.07}, {"surface N–H···F": 2.09}, {"surface N–H···F": 2.14}, {"surface N–H···F": 2.18}], "height_of_its_lowest_B_over_the_outermost_N_ang": 1.57, "its_most_changed_bonds_free_and_adsorbed_ang": {"B–F": [[1.311, 1.439], [1.311, 1.407], [1.311, 1.405]]}, "angles_free_and_adsorbed_deg": {"at its bonded B": [[120.0, 120.0, 120.0], [106.6, 106.7, 108.4]]}, "largest_move_in_the_slab_but_for_H_ang": {"N": 0.21}, "shortest_distance_to_its_periodic_images_ang": 8.25}, "parts_of_the_energy_eV": {"straining_the_slab": 1.46, "straining_the_adsorbate": 2.44, "joining_the_two_in_those_shapes": -4.84}, "rVV10's_term_within_the_whole_eV": -0.28, "bader_charges_e": {"net_on_the_adsorbate's_atoms": -0.11, "at_its_closest_bonds_before_and_after": {"adsorbate B (which had bonds to 3 F)": [2.51, 2.47], "surface N (which had bonds to 1 H and 3 Ta)": [-1.43, -1.76]}}, "dipole_of_the_free_adsorbate_debye": 0.0, "work_function_clean_and_covered_eV": [2.97, 4.77], "vibrations": {"about": "Harmonic and unscaled. The slab is fixed but for atoms bonded to the adsorbate (unless 6.5 or more times as heavy as their partner), so some modes are partly the slab's. The zero-point change is with all of it fixed. The adsorbed list has only modes with over 12% of their kinetic energy on the adsorbate. Modes against the surface are rough, and those under 100 cm⁻¹ aren't listed.", "free_per_cm": [1465, 1461, 886, 684, 477, 476], "adsorbed_per_cm": [1040, 995, 942, 842, 611, 574, 570, 443, 435, 283, 268, 237, 137, 117], "change_of_zero_point_energy_on_adsorption_eV": 0.02}, "other_relaxed_structures": [{"binding": "No atom of it is within bonding distance of the surface, and it has no ordinary hydrogen bond.", "energy_from_the_same_zero_eV": -0.3}], "structure": {"about": "In Å, from the slab's nearest atom, with z along the outward normal.", "cell_ang": [[10.15, 0.0, 0.0], [-5.075, 8.79, 0.0], [0.0, 0.0, 28.0]], "adsorbate": ["B 0.05 -0.02 1.54", "F 0.70 -1.16 2.05", "F 0.69 1.12 2.06", "F -1.28 -0.03 2.07"], "nearest_atoms_of_the_slab": ["N 0.00 0.00 0.00", "H -2.08 0.84 0.92", "H 2.41 -1.43 0.95", "H 2.41 1.44 0.95", "H 0.03 -2.80 0.95", "H 0.05 2.84 0.96", "H -2.49 -1.46 0.96", "N -2.54 1.37 0.15", "N 2.52 -1.47 -0.06", "N 2.53 1.47 -0.06", "N -0.01 -2.93 -0.06", "N 0.00 2.94 -0.05", "N -2.56 -1.48 -0.05", "H -3.06 2.08 0.71", "Ta 1.66 0.01 -1.27", "Ta -0.87 -1.44 -1.26", "Ta -0.85 1.47 -1.26", "H 2.52 -4.31 0.97"]}}, "as_the_other_functionals_relaxed_it": {"rev-vdW-DF2": {"lattice_longer_by_percent": 0.3, "bond_from_its_B_to_N_ang": 1.54}, "vdW-DF2": {"lattice_longer_by_percent": 2.7, "binding": "Its B is bonded to 1 N of the surface. It accepts 4 hydrogen bonds. Within the slab 1 N–H bond opened and 1 N–H bond formed.", "bond_from_its_B_to_N_ang": 1.56}}, "orbital_levels_from_the_vacuum_eV": {"about": "An empty level within 1.2 eV of the vacuum is left out.", "r²SCAN+rVV10": {"free_adsorbate": {"highest_filled": -10.54}}}, "runs_below": "They are those on the slab with its adsorbate, and any that ran out of memory. The references' had like inputs, and are left out with their warnings. The first steps were stopped after six on purpose, which the DFT code can call a failure.", "run_times": ["relaxations with a learned potential, and not DFT (112 atoms): 26 s on one shared H100.", "search for poses with the learned potential PET-MAD-S 1.6.0 and D3 (112 atoms): 1,167 s on 16 vCPUs (AMD EPYC).", "r²SCAN+rVV10 first steps from several poses in the DFT code, 2 runs (112 atoms): 653 to 732 s each on 8 vCPUs (AMD EPYC).", "r²SCAN+rVV10 forces at displaced structures, for vibrations, in the DFT code (112 atoms): 6,355 s on 8 vCPUs (Intel Xeon).", "run in the DFT code that needed more memory, 2 runs: 940 to 1,082 s each on 8 vCPUs (AMD EPYC).", "r²SCAN+rVV10 single point (112 atoms): 455 s on 16 vCPUs (AMD EPYC).", "r²SCAN+rVV10 single point (112 atoms): 812 s on 8 vCPUs (AMD EPYC).", "rev-vdW-DF2 relaxation (112 atoms): 461 s on 8 vCPUs (Intel Xeon).", "rev-vdW-DF2 single point (112 atoms): 243 s on 8 vCPUs (Intel Xeon).", "vdW-DF2 relaxation (112 atoms): 347 s on 8 vCPUs (Intel Xeon).", "vdW-DF2 single point (112 atoms): 249 s on 8 vCPUs (Intel Xeon)."]}